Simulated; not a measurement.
{"formula": "Na3BaYb2BiSb2", "space_group": "Amm2", "property": "electric field gradients and quadrupole couplings", "method": {"name": "r²SCAN+rVV10", "program": "dft", "known_error": "In our tests on 74 crystals, 83 quadrupole couplings of various elements lay typically 10% from the measured ones, and within 25% four times in five, though small ones can be far off."}, "notes": ["The gradients are for atoms at rest. Vzz is the tensor's principal value of largest size. A coupling is the size of eQVzz/h, for the isotope's tabulated quadrupole moment Q (Stone, IAEA, INDC(NDS)-0833, 2021, and for Bi arXiv:2503.19488). A site's number counts its element's sites in the structure's order. The gradients are calculated with harder PAW data than usual, which can change the gradients at elements other than Bi by about a tenth.", "Spin–orbit coupling is left out, which can move the gradients at and beside Yb, Bi and Sb. In our tests it moved some heavy elements' by next to nothing, and Bi's in Bi₂Se₃ by over half.", "The remaining notes are on the crystal's structure and ground state.", "r²SCAN binds trivalent Yb too weakly, by about 0.6 eV for each Yb atom beyond its usual error, and divalent YbCl₂ by 0.4, in our tests against measurement."], "caution": "The crystal's structure or ground state is in some doubt; see the notes after the results.", "structure": {"cell": {"a": 4.807, "b": 14.34, "c": 7.918}, "sites": [["Na", "2a", 0, 0, 0], ["Na", "4d", 0, 0.1208, 0.3697], ["Ba", "2b", 0.5, 0, 0.6818], ["Yb", "4e", 0.5, 0.2093, 0.0452], ["Bi", "2b", 0.5, 0, 0.2302], ["Sb", "4d", 0, 0.177, 0.7553]], "relaxed_in": "r²SCAN+rVV10", "starting_structure": "a calculated one from the Open Quantum Materials Database"}, "values": {"sites": {"Na1": {"Vzz_1e21_V_per_m2": -0.15, "asymmetry": 0.66, "isotope": "23Na", "quadrupole_coupling_size_MHz": 0.382, "highest_NQR_line_MHz": 0.204}, "Na2": {"Vzz_1e21_V_per_m2": -0.53, "asymmetry": 0.04, "isotope": "23Na", "quadrupole_coupling_size_MHz": 1.33, "highest_NQR_line_MHz": 0.666}, "Ba": {"Vzz_1e21_V_per_m2": 8.6, "asymmetry": 0.46, "isotope": "137Ba", "quadrupole_coupling_size_MHz": 49.1, "highest_NQR_line_MHz": 25.4}, "Yb": {"Vzz_1e21_V_per_m2": null}, "Bi": {"Vzz_1e21_V_per_m2": -22.1, "asymmetry": 0.23, "Vzz_axis": "along a", "isotope": "209Bi", "quadrupole_coupling_size_MHz": 225, "highest_NQR_line_MHz": 37.4}, "Sb": {"Vzz_1e21_V_per_m2": -3.08, "asymmetry": 0.17, "isotope": "121Sb", "quadrupole_coupling_size_MHz": 40.5, "highest_NQR_line_MHz": 12.1}}}, "ground_state": {"method": "r²SCAN+rVV10", "program": "dft", "energy_above_hull_meV_per_atom": 56, "magnetic_order": "none"}, "notes_on_the_results": {"notes": ["In 10²¹ V/m², Vzz comes out as +10.4 (asymmetry 0.04) at Yb. That isn't given as a value, since the f shell may be partly filled, and this calculation can't be relied on for which of its orbitals are filled.", "By Löwdin's projections, Bi's p orbital along the axis of Vzz holds 1.53 electrons, and the two across it 1.40 each on average. These counts move charge from anions to cations, so they compare only between sites with like neighbours, and to about 0.03 electron. In our tests an imbalance of under 0.2 electron followed the gradient poorly.", "At Na1, Na2, Ba and Sb, a coarser mesh of k-points may change the gradient by up to a quarter, or by 0.04 × 10²¹ V/m² where it is small.", "The remaining notes are on the crystal's structure and ground state.", "r²SCAN puts ytterbium's filled 4f states too high, which often closes a gap. In that functional the crystal's electrons nearly fill whole bands, so the real one may well be a semiconductor.", "Spin–orbit coupling takes the ground state's density of states at the Fermi level from 0.26 to 1.71 per eV per atom. So large a change may come from a sharp peak, and is then unreliable."]}, "run_times": {"this_property": ["r²SCAN+rVV10 single point with electric field gradients, 2 runs (9 atoms, 800 eV cutoff): 4.7 min (720 k-points) and 6.0 min (1,440 k-points) on 16 vCPUs (Intel Xeon).", "r²SCAN+rVV10 single point (9 atoms, 320 k-points): 49 s on 16 vCPUs (Intel Xeon).", "Together these used 3.1 vCPU-hours."]}}